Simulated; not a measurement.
{"material": "amorphous SiO₂/largely crystalline HfO₂ with an oxide layer of 50% Tb and 50% Zr", "family": "dipole layers between amorphous silica and largely crystalline hafnia", "design": {"dopant": "Zr", "codopant": "Tb", "share": 50}, "added_cations_1e14_per_cm2": {"Tb": 3.63, "Zr": 3.63}, "method": "Learned potentials made this structure. NEP89 quenched the two films, and PET-MAD relaxed them, and then, with every mass set to 25 u, melted the middle of the stack at 5000 K, held it at 3200 K for 4.5 ps, cooled it to 1400 K in 9 ps and then to 100 K, and relaxed it. r²SCAN in our DFT code at 500 eV (PAW, Γ point, dipole correction) then relaxed it for up to 12 steps, towards 0.12 eV/Å. Atoms tagged 0 stayed where the potentials put them, and those tagged 2 moved as one body. The undoped stacks' and crystalline oxides' values were calculated beforehand in our DFT code, with the same PAW files. A threshold shift is the vacuum step of a blank, which is the same stack with a layer of HfO₂, less this stack's. The learned potential is poor for open 4f shells, so it melted Y in place of Tb, and only the DFT relaxation tells the two apart. There Tb is trivalent, with its 4f electrons held in the core, so their levels are left out of the gap.", "check_against_measurements": "This method missed its check: for six elements, differences between mean shifts were 0.32 V off, where 0.25 was allowed and predicting no change gives 0.44. That supports a large change's direction, and not its size. The other quantities are unchecked. No measured shift was compared for Tb. No measured shift was compared for Zr.", "limits": "There is no silicon channel, gate metal or fixed charge, and the layer was put at the interface by hand. The potentials have no explicit long-range electrostatics. PET-MAD's energies favour large dipoles more than r²SCAN's do, so it probably exaggerates differences between layers. The slab's free faces can set its gap. The melt's height is fixed by an assumed volume for each oxide, which the added thickness mostly repeats.", "note": "This is one small glass. Its step scatters from glass to glass by 0.6 to 1.2 V, depending on the layer, so only the mean of many is a prediction. A state's shares are as our DFT code divides it among the atoms, and another division would give other shares.", "caution": "Some of these results are doubtful; see the notes after them.", "zero_of_the_shifts": "The blank only adds HfO₂ to HfO₂, which should shift nothing, yet its vacuum step lies 0.26 ± 0.05 V from that of the stack with no layer, for an unknown cause. So the zero of these shifts is unsure by about that much, and those from the blank were mostly more negative than the measured ones.", "threshold_shift_of_all_cells_V": {"mean": -0.348, "standard_error": 0.06, "cells": 125, "mean_from_the_stack_with_no_layer": -0.085}, "r2SCAN": {"vacuum_step_hafnia_less_silica_eV": -0.913, "slab_gap_eV": 4.394, "highest_filled_state_shares": {"O": 0.95, "Si": 0.01, "Hf": 0.03, "Tb": 0.0, "Zr": 0.01}, "lowest_empty_state_shares": {"O": 0.44, "Si": 0.05, "Hf": 0.19, "Tb": 0.1, "Zr": 0.22}, "threshold_shift_V": -0.705, "largest_force_left_eV_per_angstrom": 0.025, "dopants": {"Tb": {"effective_coordination_number": 5.11, "oxygen_bond_angstrom": 2.278, "share_of_its_oxygens_on_Si": 0.39, "share_of_its_oxygens_on_Hf": 0.5}, "Zr": {"effective_coordination_number": 5.32, "oxygen_bond_angstrom": 2.073, "share_of_its_oxygens_on_Si": 0.57, "share_of_its_oxygens_on_Hf": 0.33}}, "Si_O_Si_bridges": 41, "oxygens_on_one_Si": 14, "O_O_bonds": 0}, "structure_from_the_learned_potentials": {"cell_angstrom": [10.5, 10.5, 30.0], "elements": "O O O O O O Si Si O Si Si O Si Si O O O Si O O O O O Si O Si O O O O O O Si O O Si Si Si O Si O O O O Si O O O Si O O Si Si Si O Si O O O Si O Si O O O Si O O O Si O O O Hf O Hf O O Hf O O O O O Hf Hf O O O O O O Hf O Hf O O O O Hf O O O O O O Hf Hf Hf Hf O O Hf O O O Hf Hf O O O Hf O O O Hf Hf Hf O Hf O O O Hf Hf O O Hf O O O O O Hf O Tb Tb O O O O O O Zr Tb O O Zr Tb O O O O O Zr Zr", "tags": "0100101101011100000011111000011001011101100101010000111000100011111111112112211222121222121121121111222111121211222221222121222221211211121121111111111111111111111111", "positions_angstrom": [[6.141, 8.973, 7.739], [10.216, 3.705, 12.773], [9.391, 1.949, 9.499], [10.166, 5.298, 6.693], [0.986, 7.58, 10.166], [6.963, 2.756, 8.852], [8.34, 3.224, 9.631], [0.704, 7.414, 16.442], [1.742, 6.793, 5.921], [4.126, 8.682, 10.934], [8.683, 5.002, 7.299], [8.609, 0.416, 11.619], [6.224, 4.734, 15.867], [1.555, 9.424, 12.733], [5.403, 3.307, 6.894], [3.148, 7.397, 8.098], [1.824, 9.548, 8.422], [3.17, 6.574, 6.693], [3.683, 3.306, 8.872], [4.172, 9.455, 9.488], [5.249, 9.316, 11.888], [6.364, 3.646, 17.134], [9.375, 6.424, 11.153], [3.337, 3.438, 10.439], [4.377, 7.114, 10.646], [0.199, 6.823, 6.443], [8.494, 9.266, 7.015], [4.538, 7.1, 5.965], [6.724, 8.22, 5.444], [3.492, 2.003, 11.168], [2.154, 3.024, 13.22], [7.877, 6.436, 7.078], [0.592, 8.653, 9.009], [1.778, 3.836, 10.765], [10.077, 9.801, 9.492], [8.995, 0.4, 10.037], [0.364, 6.999, 11.546], [5.036, 10.058, 13.332], [7.638, 0.006, 9.253], [8.078, 5.529, 11.549], [1.747, 9.494, 14.321], [3.407, 5.007, 6.945], [8.854, 4.558, 8.873], [1.203, 5.784, 12.285], [5.357, 8.448, 6.382], [4.741, 8.923, 14.463], [4.016, 9.436, 6.724], [3.107, 1.404, 15.92], [8.147, 7.855, 6.233], [7.968, 3.675, 6.614], [6.979, 1.038, 6.906], [7.304, 10.127, 7.727], [2.732, 1.55, 12.529], [5.206, 5.775, 10.347], [6.406, 0.419, 13.407], [4.506, 4.257, 7.86], [0.11, 7.644, 7.845], [5.345, 5.358, 8.774], [8.405, 9.285, 13.748], [3.329, 9.028, 8.173], [9.567, 7.525, 5.465], [6.842, 2.643, 7.242], [8.093, 3.868, 11.154], [8.572, 1.493, 14.044], [2.768, 8.845, 11.81], [8.02, 0.218, 13.176], [4.383, 4.545, 11.051], [0.32, 8.991, 16.799], [6.708, 6.053, 10.882], [1.155, 4.122, 12.253], [0.337, 8.352, 12.474], [3.846, 0.702, 13.341], [10.404, 3.572, 24.554], [3.386, 9.274, 19.089], [0.057, 6.681, 17.752], [10.402, 10.262, 23.029], [5.152, 9.144, 22.742], [6.922, 5.28, 20.883], [5.129, 6.699, 20.413], [5.152, 6.422, 22.542], [5.153, 3.892, 22.732], [6.9, 3.573, 24.552], [8.675, 2.894, 18.772], [8.652, 9.147, 22.736], [5.388, 1.173, 20.487], [6.902, 5.011, 23.022], [10.405, 6.378, 24.494], [10.4, 1.129, 24.506], [4.889, 2.68, 19.202], [1.651, 9.142, 22.737], [10.399, 5.267, 20.873], [3.463, 5.267, 20.923], [1.651, 7.67, 24.126], [3.492, 7.877, 20.65], [3.47, 4.238, 18.968], [8.653, 3.897, 22.74], [1.772, 5.335, 19.042], [1.709, 8.156, 19.0], [10.263, 7.758, 20.508], [6.713, 9.192, 18.086], [5.16, 1.171, 22.545], [8.652, 6.424, 22.54], [3.399, 8.818, 24.556], [7.014, 0.031, 20.821], [4.915, 7.957, 18.382], [9.214, 0.358, 18.614], [6.866, 4.012, 19.222], [1.652, 2.423, 24.131], [8.465, 6.82, 20.328], [5.152, 7.671, 24.129], [10.36, 2.409, 20.715], [8.427, 5.423, 18.782], [10.404, 5.009, 23.023], [3.403, 6.376, 24.498], [1.657, 6.419, 22.54], [10.4, 8.819, 24.553], [3.402, 10.256, 23.028], [10.361, 9.136, 18.945], [6.902, 6.379, 24.497], [6.903, 8.82, 24.555], [8.653, 1.177, 22.545], [1.512, 1.141, 20.441], [1.654, 3.89, 22.736], [3.403, 3.675, 17.093], [3.404, 3.57, 24.553], [3.403, 5.008, 23.023], [8.651, 7.674, 24.124], [5.154, 2.425, 24.127], [3.405, 1.128, 24.497], [8.677, 1.331, 20.327], [1.648, 1.17, 22.548], [6.75, 7.84, 20.392], [5.221, 5.316, 18.93], [6.902, 10.262, 23.03], [0.215, 3.922, 19.422], [10.393, 10.378, 20.833], [6.968, 2.526, 20.599], [8.653, 2.424, 24.131], [3.406, 0.224, 20.815], [1.667, 0.116, 18.718], [6.907, 1.13, 24.505], [5.102, 0.048, 18.819], [0.286, 3.92, 17.397], [1.635, 6.735, 20.446], [6.531, 8.281, 16.345], [8.854, 1.648, 16.791], [4.945, 1.756, 17.079], [0.446, 1.342, 16.149], [8.481, 8.32, 18.659], [5.007, 5.817, 15.791], [7.992, 5.608, 13.165], [6.482, 3.764, 14.586], [3.428, 9.428, 16.999], [1.815, 10.352, 16.101], [1.734, 3.096, 15.855], [1.462, 0.532, 12.282], [10.027, 6.787, 15.399], [4.397, 7.764, 16.143], [7.988, 7.468, 14.681], [9.19, 3.675, 15.527], [2.255, 7.16, 16.077], [2.03, 2.865, 19.585], [7.532, 5.725, 16.039], [6.916, 0.519, 17.074], [8.391, 3.496, 13.782], [9.344, 5.319, 16.891]]}, "structure_after_r2SCAN": {"cell_angstrom": [10.5, 10.5, 30.0], "elements": "O O O O O O Si Si O Si Si O Si Si O O O Si O O O O O Si O Si O O O O O O Si O O Si Si Si O Si O O O O Si O O O Si O O Si Si Si O Si O O O Si O Si O O O Si O O O Si O O O Hf O Hf O O Hf O O O O O Hf Hf O O O O O O Hf O Hf O O O O Hf O O O O O O Hf Hf Hf Hf O O Hf O O O Hf Hf O O O Hf O O O Hf Hf Hf O Hf O O O Hf Hf O O Hf O O O O O Hf O Tb Tb O O O O O O Zr Tb O O Zr Tb O O O O O Zr Zr", "tags": "0100101101011100000011111000011001011101100101010000111000100011111111112112211222121222121121121111222111121211222221222121222221211211121121111111111111111111111111", "positions_angstrom": [[6.141, 8.973, 7.739], [10.394, 3.627, 12.588], [9.391, 1.949, 9.499], [10.166, 5.298, 6.693], [1.058, 7.601, 10.158], [6.963, 2.756, 8.852], [8.352, 3.213, 9.623], [1.266, 7.321, 16.297], [1.742, 6.793, 5.921], [4.281, 8.669, 10.912], [8.683, 5.002, 7.299], [8.698, 0.456, 11.596], [6.731, 4.643, 15.838], [1.773, 9.352, 12.764], [5.403, 3.307, 6.894], [3.148, 7.397, 8.098], [1.824, 9.548, 8.422], [3.17, 6.574, 6.693], [3.683, 3.306, 8.872], [4.172, 9.455, 9.488], [5.446, 9.366, 11.768], [6.997, 3.519, 17.052], [9.525, 6.385, 11.152], [3.485, 3.409, 10.448], [4.548, 7.104, 10.643], [0.199, 6.823, 6.443], [8.494, 9.266, 7.015], [4.538, 7.1, 5.965], [6.724, 8.22, 5.444], [3.634, 1.948, 11.109], [2.363, 2.982, 13.164], [7.877, 6.436, 7.078], [0.592, 8.653, 9.009], [1.942, 3.833, 10.733], [10.077, 9.801, 9.492], [9.009, 0.406, 10.017], [0.514, 6.97, 11.549], [5.284, 10.044, 13.247], [7.638, 0.006, 9.253], [8.223, 5.481, 11.536], [2.086, 9.414, 14.318], [3.407, 5.007, 6.945], [8.854, 4.558, 8.873], [1.371, 5.756, 12.272], [5.357, 8.448, 6.382], [5.091, 8.864, 14.335], [4.016, 9.436, 6.724], [3.716, 1.291, 15.829], [8.147, 7.855, 6.233], [7.968, 3.675, 6.614], [6.979, 1.038, 6.906], [7.304, 10.127, 7.727], [2.912, 1.479, 12.478], [5.336, 5.745, 10.355], [6.625, 0.44, 13.39], [4.506, 4.257, 7.86], [0.11, 7.644, 7.845], [5.345, 5.358, 8.774], [8.622, 9.231, 13.625], [3.329, 9.028, 8.173], [9.567, 7.525, 5.465], [6.842, 2.643, 7.242], [8.177, 3.825, 11.154], [8.875, 1.386, 14.061], [2.953, 8.761, 11.822], [8.227, 0.186, 13.163], [4.55, 4.493, 11.065], [0.891, 8.882, 16.7], [6.856, 6.009, 10.857], [1.345, 4.096, 12.21], [0.532, 8.289, 12.524], [4.064, 0.659, 13.255], [11.091, 3.461, 24.376], [4.03, 9.159, 18.968], [0.677, 6.546, 17.605], [11.09, 10.151, 22.851], [5.84, 9.033, 22.564], [7.602, 5.176, 20.719], [5.777, 6.588, 20.237], [5.839, 6.311, 22.364], [5.84, 3.781, 22.554], [7.588, 3.462, 24.374], [9.321, 2.766, 18.612], [9.34, 9.036, 22.558], [6.069, 1.046, 20.326], [7.59, 4.9, 22.845], [11.092, 6.267, 24.316], [11.088, 1.018, 24.328], [5.53, 2.55, 19.075], [2.339, 9.031, 22.559], [11.098, 5.149, 20.697], [4.142, 5.143, 20.743], [2.339, 7.559, 23.948], [4.136, 7.761, 20.514], [4.147, 4.119, 18.804], [9.341, 3.786, 22.562], [2.451, 5.227, 18.854], [2.349, 8.057, 18.853], [10.906, 7.639, 20.353], [7.325, 9.051, 17.946], [5.847, 1.06, 22.367], [9.34, 6.314, 22.362], [4.087, 8.707, 24.378], [7.703, -0.088, 20.645], [5.52, 7.82, 18.262], [9.873, 0.24, 18.458], [7.535, 3.884, 19.092], [2.34, 2.312, 23.953], [9.115, 6.706, 20.165], [5.839, 7.56, 23.951], [11.037, 2.31, 20.52], [9.116, 5.277, 18.648], [11.092, 4.898, 22.845], [4.09, 6.264, 24.32], [2.344, 6.308, 22.362], [11.088, 8.708, 24.375], [4.09, 10.145, 22.85], [10.981, 9.016, 18.808], [7.589, 6.268, 24.319], [7.59, 8.709, 24.377], [9.341, 1.066, 22.367], [2.179, 1.047, 20.262], [2.342, 3.779, 22.558], [4.105, 3.574, 16.929], [4.091, 3.459, 24.375], [4.091, 4.897, 22.845], [9.339, 7.564, 23.947], [5.841, 2.314, 23.949], [4.092, 1.017, 24.319], [9.35, 1.223, 20.156], [2.336, 1.059, 22.37], [7.398, 7.731, 20.21], [5.902, 5.193, 18.772], [7.59, 10.151, 22.852], [0.88, 3.826, 19.226], [11.08, 10.274, 20.661], [7.632, 2.404, 20.454], [9.34, 2.313, 23.954], [4.069, 0.115, 20.643], [2.316, 0.023, 18.523], [7.594, 1.019, 24.327], [5.768, -0.092, 18.676], [0.895, 3.836, 17.189], [2.286, 6.614, 20.271], [7.059, 8.191, 16.186], [9.452, 1.546, 16.63], [5.598, 1.616, 16.934], [1.063, 1.286, 16.012], [9.115, 8.182, 18.478], [5.539, 5.739, 15.744], [8.209, 5.53, 13.148], [6.835, 3.639, 14.559], [4.061, 9.34, 16.894], [2.391, 10.289, 16.093], [2.394, 3.027, 15.71], [1.646, 0.456, 12.288], [10.564, 6.711, 15.268], [4.916, 7.678, 16.013], [8.48, 7.374, 14.587], [9.652, 3.58, 15.38], [2.815, 7.085, 15.916], [2.684, 2.749, 19.366], [8.064, 5.61, 15.97], [7.56, 0.364, 16.94], [8.693, 3.388, 13.725], [9.924, 5.21, 16.734]]}, "notes_on_the_results": {"known_limit": "Where our DFT code holds a lanthanide's 4f shell in the core, it uses pslibrary's PAW files with an added f projector. That projector was set by agreement with VASP, so a repeat in VASP isn't wholly independent. "}, "run_times": ["melt and quench of 2 cells with the learned potential PET-MAD, 64 runs (166 atoms): 2,493 to 5,575 s each on 4 vCPUs (AMD EPYC, Intel Xeon).", "r²SCAN relaxation in our DFT code, 127 runs (166 atoms): 112 to 939 s each on 16 vCPUs (AMD EPYC, Intel Xeon).", "HSE06 single point in our DFT code, 4 runs (166 atoms): 434 to 899 s each on 16 vCPUs (AMD EPYC, Intel Xeon)."]}